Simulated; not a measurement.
{"formula": "Tl2AgGeBr5", "space_group": "Cmc2_1", "property": "Bader charges", "method": {"name": "r²SCAN+rVV10, with Bader's analysis of the density", "program": "our DFT code", "known_error": "In our tests on over 100 crystals, our DFT code's and VASP's mean charges of an element differed by 0.01 e in the median, and by about 0.3 e at most, in perchlorates, where our DFT code's match a calculation with all the electrons."}, "notes": ["A Bader charge is not an oxidation state: in a salt it's usually smaller, and in an alloy it also counts how the atoms share the space.", "Our own script averages the atoms' charges, and gives any maximum of the density on a bond between two like atoms of a non-metal or metalloid to those atoms.", "The values leave out spin–orbit coupling.", "The remaining notes are on the crystal's structure and ground state.", "r²SCAN+rVV10 puts Cu's and Ag's filled d levels too high, so such a compound's gap is typically 1 to 2 eV too narrow, and can close."], "caution": "The crystal's structure or ground state is in some doubt; see the notes after the results.", "structure": {"cell": {"a": 4.235, "b": 18.935, "c": 13.648}, "sites": [["Tl", "4a", 0, 0.1037, 0], ["Tl", "4a", 0, 0.1268, 0.3942], ["Ag", "4a", 0, 0.4352, 0.2315], ["Ge", "4a", 0, 0.2158, 0.6786], ["Br", "4a", 0, 0.0469, 0.6192], ["Br", "4a", 0, 0.2815, 0.0424], ["Br", "4a", 0, 0.3018, 0.3225], ["Br", "4a", 0, 0.3496, 0.6926], ["Br", "4a", 0, 0.4981, 0.9009]], "relaxed_in": "r²SCAN+rVV10", "starting_structure": "a calculated one from the Alexandria database"}, "values": {"mean_charges_e": {"Tl": 0.69, "Ag": 0.46, "Ge": 1.0, "Br": -0.57}, "mean_basin_volumes_Å3": {"Tl": 30.8, "Ag": 22.7, "Ge": 18.4, "Br": 34.2}}, "ground_state": {"method": "r²SCAN+rVV10", "program": "our DFT code", "energy_above_hull_meV_per_atom": 26, "magnetic_order": "none"}, "notes_on_the_results": {"notes": ["The remaining notes are on the crystal's structure and ground state.", "The crystal's relaxation moved far from the starting structure."]}, "run_times": {"this_property": ["Our DFT code, r²SCAN+rVV10 single point with Bader charges (18 atoms, 80 k-points): 37 s on 16 vCPUs (Intel Xeon)."]}}